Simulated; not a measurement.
{"material": "amorphous SiO₂/largely crystalline HfO₂ with an oxide layer of 50% Ba and 50% Rb", "family": "dipole layers between amorphous silica and largely crystalline hafnia", "design": {"dopant": "Ba", "codopant": "Rb", "share": 50}, "added_cations_1e14_per_cm2": {"Ba": 3.63, "Rb": 3.63}, "method": "Learned potentials made this structure. NEP89 quenched the two films, and PET-MAD relaxed them, and then, with every mass set to 25 u, melted the middle of the stack at 5000 K, held it at 3200 K for 4.5 ps, cooled it to 1400 K in 9 ps and then to 100 K, and relaxed it. r²SCAN at 500 eV (PAW, Γ point, dipole correction) then relaxed it for up to 12 steps, towards 0.12 eV/Å. Atoms tagged 0 stayed where the potentials put them, and those tagged 2 moved as one body. The undoped stacks' and crystalline oxides' values were calculated beforehand in the DFT code, with the same PAW files. A threshold shift is the vacuum step of a blank, which is the same stack with a layer of HfO₂, less this stack's.", "check_against_measurements": "This method missed its check: for six elements, differences between mean shifts were 0.32 V off, where 0.25 was allowed and predicting no change gives 0.44. That supports a large change's direction, and not its size. The other quantities are unchecked. No measured shift was compared for Ba. No measured shift was compared for Rb.", "limits": "There is no silicon channel, gate metal or fixed charge, and the layer was put at the interface by hand. The potentials have no explicit long-range electrostatics. PET-MAD's energies favour large dipoles more than r²SCAN's do, so it probably exaggerates differences between layers. The slab's free faces can set its gap. The melt's height is fixed by an assumed volume for each oxide, which the added thickness mostly repeats.", "note": "This is one small glass. Its step scatters from glass to glass by 0.6 to 1.2 V, depending on the layer, so only the mean of many is a prediction. A state's shares are as the DFT code divides it among the atoms, and another division would give other shares.", "zero_of_the_shifts": "The blank only adds HfO₂ to HfO₂, which should shift nothing, yet its vacuum step lies 0.26 ± 0.05 V from that of the stack with no layer, for an unknown cause. So the zero of these shifts is unsure by about that much, and those from the blank were mostly more negative than the measured ones.", "threshold_shift_of_all_cells_V": {"mean": -1.64, "standard_error": 0.106, "cells": 126, "mean_from_the_stack_with_no_layer": -1.378}, "r2SCAN": {"vacuum_step_hafnia_less_silica_eV": -2.113, "slab_gap_eV": 2.381, "highest_filled_state_shares": {"O": 0.95, "Si": 0.04, "Hf": 0.0, "Rb": 0.0, "Ba": 0.01}, "lowest_empty_state_shares": {"O": 0.39, "Si": 0.0, "Hf": 0.61, "Rb": 0.0, "Ba": 0.0}, "threshold_shift_V": 0.942, "largest_force_left_eV_per_angstrom": 0.091, "dopants": {"Ba": {"effective_coordination_number": 5.49, "oxygen_bond_angstrom": 2.684, "share_of_its_oxygens_on_Si": 0.45, "share_of_its_oxygens_on_Hf": 0.55}, "Rb": {"effective_coordination_number": 4.71, "oxygen_bond_angstrom": 2.884, "share_of_its_oxygens_on_Si": 0.71, "share_of_its_oxygens_on_Hf": 0.29}}, "Si_O_Si_bridges": 44, "oxygens_on_one_Si": 8, "O_O_bonds": 0}, "structure_from_the_learned_potentials": {"cell_angstrom": [10.5, 10.5, 30.0], "elements": "O O O O O Si Si O O O O O O O Si O O Si O O O Si Si Si Si O O Si O O O Si O Si O O O O O O O Si O O O Si O Si O O Si Si O O Si O Si O O Si Si O O O Si O Si O O Si O Si Hf Hf Hf Hf Hf O O O O Hf O O Hf O Hf Hf Hf O O O O Hf O Hf O O O O O O O O O O O O O O O Hf Hf O Hf O Hf O O O Hf O Hf O O O O Hf O Hf O Hf Hf Hf O O O O O O O O O Hf Rb Ba O O Rb Rb Ba O O Ba Ba O O Rb", "tags": "11101111001111100001111010001011000001101101100001000001001011000110000121212121212221212211122211122221221121121221221211112211111121221221221111111111111111", "positions_angstrom": [[1.916, 6.052, 12.542], [2.462, 7.482, 10.505], [2.158, 4.774, 10.256], [6.349, 4.383, 5.95], [6.876, 8.921, 9.516], [2.725, 6.032, 11.152], [4.028, 0.47, 11.127], [4.323, 5.655, 11.246], [3.03, 7.819, 6.303], [0.044, 4.913, 8.681], [10.393, 0.377, 9.982], [1.885, 2.221, 14.093], [7.861, 9.189, 12.001], [6.951, 5.008, 11.404], [0.326, 6.149, 13.248], [4.617, 9.996, 6.471], [5.6, 1.878, 5.957], [1.66, 4.864, 8.737], [2.139, 3.711, 7.705], [10.317, 4.643, 13.305], [5.971, 7.538, 11.642], [7.591, 3.501, 11.061], [2.459, 8.826, 9.613], [7.954, 4.515, 6.215], [5.854, 6.1, 10.886], [3.749, 8.804, 8.652], [10.024, 2.492, 7.636], [2.183, 3.877, 6.084], [6.422, 2.844, 10.156], [4.959, 3.397, 8.03], [9.792, 7.21, 12.497], [2.997, 1.128, 14.018], [3.728, 3.622, 5.654], [8.817, 10.15, 6.351], [9.662, 0.844, 5.619], [1.021, 2.878, 5.489], [1.15, 9.013, 8.649], [2.746, 10.054, 17.1], [6.242, 6.385, 9.342], [2.187, 6.271, 8.142], [3.792, 1.094, 12.608], [3.658, 10.142, 15.791], [5.723, 0.973, 8.429], [9.646, 8.435, 10.242], [2.796, 10.038, 10.671], [6.803, 7.678, 8.502], [1.872, 5.429, 5.676], [10.202, 9.527, 9.133], [5.679, 7.827, 7.333], [5.446, 10.154, 11.308], [5.149, 3.364, 6.402], [10.038, 2.383, 6.008], [9.385, 9.998, 7.852], [8.171, 4.303, 7.83], [5.798, 0.552, 6.847], [4.079, 1.774, 10.154], [9.48, 3.697, 8.578], [8.848, 3.365, 5.469], [10.226, 9.839, 12.735], [4.233, 8.568, 7.138], [6.546, 8.96, 11.101], [8.962, 3.421, 10.1], [7.244, 10.468, 6.468], [8.555, 5.945, 5.698], [9.135, 7.288, 6.418], [2.665, 10.054, 14.47], [5.28, 2.309, 9.195], [8.223, 7.359, 7.776], [0.26, 7.228, 6.595], [1.817, 6.752, 6.631], [8.934, 8.699, 5.616], [9.5, 8.727, 11.871], [0.992, 1.356, 24.095], [5.341, 4.802, 20.423], [3.586, 3.106, 23.01], [10.232, 8.517, 20.282], [8.835, 6.606, 22.987], [0.887, 2.84, 20.071], [2.47, 4.855, 22.715], [6.532, 6.773, 20.473], [7.715, 4.857, 22.702], [2.577, 3.301, 19.082], [4.957, 3.11, 24.484], [7.399, 10.1, 24.52], [6.251, 1.354, 24.106], [8.998, 3.12, 20.865], [3.587, 6.608, 23.008], [4.972, 7.294, 16.676], [8.833, 10.106, 22.986], [2.144, 3.104, 24.531], [9.358, 6.587, 20.766], [1.486, 5.219, 19.507], [4.177, 1.172, 15.28], [6.252, 4.856, 24.104], [10.202, 3.106, 24.462], [0.996, 4.854, 24.097], [6.384, 3.073, 20.57], [3.091, 6.739, 17.094], [5.17, 5.825, 15.491], [4.997, 1.362, 22.525], [4.997, 8.356, 22.523], [7.4, 6.606, 24.518], [2.142, 6.606, 24.524], [9.073, 10.075, 20.894], [7.716, 8.355, 22.699], [10.244, 1.359, 22.505], [6.581, 4.888, 18.748], [9.134, 4.831, 18.757], [10.244, 8.36, 22.507], [6.726, 7.461, 17.636], [3.866, 3.194, 20.872], [6.253, 8.354, 24.102], [7.885, 6.496, 18.989], [7.4, 3.107, 24.52], [0.996, 8.357, 24.095], [3.918, 6.612, 20.853], [3.585, 10.109, 23.007], [4.956, 10.109, 24.479], [9.011, 1.513, 18.672], [2.141, 10.107, 24.528], [2.693, 9.948, 19.114], [9.106, 8.18, 18.711], [5.169, 1.433, 20.294], [6.247, 10.107, 20.163], [10.203, 6.607, 24.461], [4.956, 6.608, 24.483], [3.439, 1.372, 19.094], [5.301, 8.416, 20.511], [3.763, 9.99, 20.879], [2.862, 6.594, 19.058], [4.025, 4.816, 18.876], [10.282, 4.667, 20.384], [8.833, 3.107, 22.987], [10.033, 1.336, 20.339], [2.468, 1.358, 22.712], [10.244, 4.854, 22.509], [6.078, 1.739, 18.488], [2.471, 8.36, 22.714], [4.994, 4.861, 22.524], [2.347, 3.376, 17.193], [10.2, 10.112, 24.461], [7.715, 1.356, 22.709], [1.588, 8.082, 19.553], [7.681, 3.094, 18.7], [0.267, 9.125, 15.376], [2.49, 5.013, 15.052], [0.687, 6.672, 14.73], [4.923, 9.137, 15.822], [7.731, 5.262, 14.102], [6.75, 0.751, 13.64], [5.119, 3.378, 16.604], [7.614, 3.133, 16.767], [0.835, 10.416, 19.694], [7.417, 10.112, 17.874], [0.049, 1.857, 11.911], [4.208, 8.355, 18.805], [7.936, 2.748, 12.398], [10.272, 3.032, 15.987]]}, "structure_after_r2SCAN": {"cell_angstrom": [10.5, 10.5, 30.0], "elements": "O O O O O Si Si O O O O O O O Si O O Si O O O Si Si Si Si O O Si O O O Si O Si O O O O O O O Si O O O Si O Si O O Si Si O O Si O Si O O Si Si O O O Si O Si O O Si O Si Hf Hf Hf Hf Hf O O O O Hf O O Hf O Hf Hf Hf O O O O Hf O Hf O O O O O O O O O O O O O O O Hf Hf O Hf O Hf O O O Hf O Hf O O O O Hf O Hf O Hf Hf Hf O O O O O O O O O Hf Rb Ba O O Rb Rb Ba O O Ba Ba O O Rb", "tags": "11101111001111100001111010001011000001101101100001000001001011000110000121212121212221212211122211122221221121121221221211112211111121221221221111111111111111", "positions_angstrom": [[1.99, 6.038, 12.552], [2.48, 7.471, 10.504], [2.17, 4.768, 10.251], [6.349, 4.383, 5.95], [6.89, 8.915, 9.518], [2.764, 6.019, 11.128], [4.059, 0.459, 11.118], [4.353, 5.627, 11.226], [3.03, 7.819, 6.303], [0.044, 4.913, 8.681], [10.391, 0.364, 9.988], [2.015, 2.272, 14.112], [7.884, 9.124, 12.004], [6.984, 5.006, 11.412], [0.339, 5.941, 13.066], [4.617, 9.996, 6.471], [5.6, 1.878, 5.957], [1.66, 4.864, 8.737], [2.139, 3.711, 7.705], [10.267, 4.529, 12.67], [5.959, 7.527, 11.633], [7.603, 3.484, 11.06], [2.461, 8.827, 9.612], [7.954, 4.515, 6.215], [5.885, 6.083, 10.879], [3.749, 8.804, 8.652], [10.024, 2.492, 7.636], [2.183, 3.877, 6.084], [6.412, 2.859, 10.161], [4.959, 3.397, 8.03], [9.914, 7.234, 12.553], [3.086, 1.136, 14.015], [3.728, 3.622, 5.654], [8.817, 10.15, 6.351], [9.662, 0.844, 5.619], [1.021, 2.878, 5.489], [1.15, 9.013, 8.649], [2.94, 9.944, 17.064], [6.258, 6.378, 9.338], [2.187, 6.271, 8.142], [3.852, 1.093, 12.598], [3.799, 10.102, 15.727], [5.723, 0.973, 8.429], [9.682, 8.421, 10.257], [2.821, 10.016, 10.693], [6.803, 7.678, 8.502], [1.872, 5.429, 5.676], [10.202, 9.527, 9.133], [5.679, 7.827, 7.333], [5.481, 10.148, 11.312], [5.149, 3.364, 6.402], [10.038, 2.383, 6.008], [9.385, 9.998, 7.852], [8.171, 4.303, 7.83], [5.798, 0.552, 6.847], [4.082, 1.761, 10.146], [9.48, 3.697, 8.578], [8.848, 3.365, 5.469], [10.205, 9.852, 12.774], [4.233, 8.568, 7.138], [6.562, 8.94, 11.101], [8.952, 3.379, 10.084], [7.244, 10.468, 6.468], [8.555, 5.945, 5.698], [9.135, 7.288, 6.418], [2.74, 10.055, 14.455], [5.284, 2.31, 9.193], [8.223, 7.359, 7.776], [0.26, 7.228, 6.595], [1.817, 6.752, 6.631], [8.934, 8.699, 5.616], [9.537, 8.72, 11.88], [1.284, 1.251, 24.027], [5.61, 4.708, 20.353], [3.878, 3.001, 22.942], [10.493, 8.417, 20.213], [9.127, 6.501, 22.918], [1.128, 2.735, 19.948], [2.762, 4.75, 22.646], [6.806, 6.683, 20.401], [8.007, 4.752, 22.634], [2.844, 3.2, 19.008], [5.249, 3.005, 24.415], [7.691, 9.996, 24.452], [6.543, 1.25, 24.038], [9.266, 3.021, 20.801], [3.879, 6.503, 22.939], [5.172, 7.272, 16.616], [9.125, 10.001, 22.918], [2.436, 2.999, 24.463], [9.611, 6.481, 20.695], [1.766, 5.107, 19.476], [4.301, 1.139, 15.248], [6.544, 4.751, 24.035], [10.494, 3.001, 24.394], [1.288, 4.749, 24.028], [6.647, 2.968, 20.499], [3.289, 6.666, 17.015], [5.383, 5.81, 15.428], [5.289, 1.257, 22.456], [5.289, 8.251, 22.455], [7.692, 6.501, 24.449], [2.434, 6.502, 24.455], [9.336, 9.97, 20.832], [8.008, 8.25, 22.631], [10.536, 1.254, 22.437], [6.854, 4.788, 18.687], [9.406, 4.734, 18.672], [10.536, 8.255, 22.439], [6.948, 7.381, 17.578], [4.134, 3.104, 20.801], [6.545, 8.249, 24.033], [8.141, 6.404, 18.909], [7.692, 3.002, 24.451], [1.288, 8.252, 24.026], [4.19, 6.515, 20.784], [3.877, 10.004, 22.938], [5.248, 10.004, 24.41], [9.253, 1.4, 18.619], [2.433, 10.002, 24.459], [2.937, 9.837, 19.065], [9.366, 8.086, 18.64], [5.429, 1.329, 20.214], [6.505, 10.004, 20.071], [10.495, 6.502, 24.393], [5.248, 6.503, 24.415], [3.686, 1.259, 19.049], [5.564, 8.314, 20.433], [4.035, 9.871, 20.813], [3.115, 6.484, 18.99], [4.305, 4.731, 18.797], [10.542, 4.562, 20.3], [9.125, 3.002, 22.919], [10.293, 1.232, 20.268], [2.76, 1.254, 22.644], [10.536, 4.75, 22.441], [6.316, 1.652, 18.408], [2.763, 8.255, 22.645], [5.286, 4.756, 22.456], [2.641, 3.318, 17.125], [10.492, 10.007, 24.392], [8.007, 1.251, 22.64], [1.85, 7.969, 19.513], [7.936, 2.988, 18.631], [0.455, 8.715, 15.163], [2.741, 4.96, 14.962], [0.539, 6.078, 14.674], [5.063, 9.086, 15.705], [7.897, 5.191, 14.067], [6.912, 0.669, 13.645], [5.394, 3.35, 16.52], [7.867, 3.026, 16.701], [1.086, 10.301, 19.642], [7.693, 10.02, 17.787], [0.085, 1.874, 11.863], [4.464, 8.237, 18.721], [7.91, 2.716, 12.401], [10.473, 3.202, 15.912]]}, "run_times": ["melt and quench of 2 cells with the learned potential PET-MAD, 64 runs (158 atoms): 2,030 to 7,822 s each on 4 vCPUs (AMD EPYC, Intel Xeon).", "r²SCAN relaxation, 126 runs (158 atoms): 132 to 1,208 s each on 16 vCPUs (AMD EPYC, Intel Xeon).", "HSE06 single point, 4 runs (158 atoms): 403 to 913 s each on 16 vCPUs (AMD EPYC, Intel Xeon)."]}